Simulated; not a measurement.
{"material": "AlN with Zn on 16.7% of the cation sites and Hf on 16.7% of the cation sites, as a (0001) film at 0% biaxial strain", "series": ["AlN with 8 X on cation sites and 8 Hf on cation sites, in a cell of 48 formula units, as a film at 0% strain: the element X changes", "AlN with 8 Zn on cation sites and 8 X on cation sites, in a cell of 48 formula units, as a film at 0% strain: the element X changes", "AlN with n Zn on cation sites and n Hf on cation sites, in a cell of 48 formula units, as a film at 0% strain: the number n changes", "AlN with 8 Zn on cation sites and 8 Hf on cation sites, in a cell of 48 formula units, as a film: the strain changes"], "method": "Plane-wave PAW DFT in our DFT code, with static nuclei, in a neutral periodic cell of 48 formula units, Al32Zn8Hf8N48. Structures were searched with the learned potential PET-MAD, which also proposed the steps, and relaxed on r²SCAN+rVV10's forces at the k-point (¼, ¼, ¼). Values in r²SCAN, PBEsol and LDA are each relaxed again in that functional, on its own lattice, and HSE06's are single points on the r²SCAN+rVV10 structures. Energies, gaps and charges are taken on four k-points that include Γ, after a search for lower electronic states, which also tries spin in the main method, and in the others if the gap is narrow. A gap is between the last filled and the first empty level there, a defect's included. The smooth cutoff is centred at 570 eV, or 510 eV in HSE06. The film is a bulk cell with no surfaces, whose plane is held at this strain from the same composition's stress-free wurtzite phase (positive is tensile). Its height is free. The cations are in one fixed quasi-random arrangement. Coordinations are Hoppe's effective ones, with their weighted bond lengths. The layered structure is the wurtzite's own cell, relaxed with each column's mean buckling held at zero, so it needn't be a minimum. Two cells' levels are lined up by the mean electrostatic potential at their N atoms. There is no vibrational, surface or interface energy.", "known_errors": ["The checks against measurements give mean differences, for r²SCAN+rVV10 unless another method is named. Our marks were set beforehand. A value's is in brackets, and changes between compositions or stresses have to be within 50% of their size, with 80% going the right way.", "The lattice constant a, against AlScN and GaScN films: 0.8% off on 13 values (mark 1%); the changes are 31% off; 9 of 9 go the right way. This met our marks.", "The ratio c/a, against AlScN, AlBN, GaScN and ZnMgO films: 0.9% off on 20 values (mark 1.5%); the changes are 33% off; 12 of 12 go the right way. This met our marks.", "The HSE06 gap, against AlScN, AlBN, AlYN and ZnMgO films: 12% off on 13 values (mark 10%); the changes are 39% off; 7 of 8 go the right way. This missed our marks.", "The dopant's share past which rock salt is lower than wurtzite, against where it first appears in films: 33% off on 4 values (mark 25%). This missed our marks. It's 49% against 35 to 40% in AlScN, 37% against 58% in ZnMgO, and 19% against 30% in AlCrN.", "Other dopants weren't checked, nor the effects of vacancies or strain.", "VASP's r²SCAN+rVV10 differs by 1% on 7 energies (of 339 meV per formula unit on average).", "In undoped crystals, on 33 energies (of 350 meV per formula unit on average), the differences from the RPA are 3% for r²SCAN+rVV10, 5% for r²SCAN, 9% for PBEsol, 6% for LDA and 4% for HSE06.", "A doped cell's stress-free phases are searched twice, the second time harder. So a lower form may remain.", "Another quasi-random arrangement of the dopants changed 36 energies between phases by 5% on average, and 27 meV per formula unit at most."], "energy_over_the_wurtzite_phase_meV_per_formula_unit": {"layered hexagonal (held flat)": {"r²SCAN+rVV10": 316.3, "r²SCAN": 321.7, "PBEsol": 283.7, "LDA": 289.4, "HSE06": 321.4, "methods_agree_on_the_sign": "yes"}}, "lowest_of_these": {"r²SCAN+rVV10": "wurtzite", "r²SCAN": "wurtzite", "PBEsol": "wurtzite", "LDA": "wurtzite", "HSE06": "wurtzite"}, "changes": {"from": "AlN with Zn on 16.7% of the cation sites and Hf on 16.7% of the cation sites, stress-free", "the layered hexagonal (held flat) phase's energy over the wurtzite phase's, in meV per formula unit": {"r²SCAN+rVV10": 155.2, "r²SCAN": 150.3, "PBEsol": 153.2, "LDA": 160.5, "HSE06": 162.6, "methods_agree_on_the_sign": "yes"}, "the wurtzite phase's gap, in eV": {"r²SCAN+rVV10": 0.0, "r²SCAN": 0.0, "PBEsol": 0.0, "LDA": 0.0, "HSE06": 0.0, "methods_agree_on_the_sign": "too close to tell"}, "the wurtzite phase's last filled and first empty levels, in eV": {"HSE06": [0.0, 0.0]}}, "phases": {"wurtzite": {"search": "PET-MAD relaxed 17 starts, of which 17 kept this phase, and r²SCAN+rVV10 refined 1.", "r²SCAN+rVV10": {"a_A": 3.214, "c_A": 5.054, "c_over_a": 1.573, "mean_u": 0.3868, "least_and_most_buckling_of_a_column_A": [0.35, 0.67], "volume_per_cation_site_A3": 22.6, "by_element": {"Al": {"coordination": 3.9, "bond_A": 1.898, "bader_charge_e": 2.5}, "Zn": {"coordination": 3.9, "bond_A": 2.036, "bader_charge_e": 1.09}, "Hf": {"coordination": 4.0, "bond_A": 2.043, "bader_charge_e": 2.33}, "N": {"coordination": 3.8, "bond_A": 1.935, "bader_charge_e": -2.23}}, "mean_stress_in_the_plane_GPa": 0.0}, "r²SCAN": {"a_A": 3.218, "c_A": 5.067}, "PBEsol": {"a_A": 3.219, "c_A": 5.054}, "LDA": {"a_A": 3.193, "c_A": 5.008}, "gap_eV": {"r²SCAN+rVV10": 2.39, "r²SCAN": 2.43, "PBEsol": 2.02, "LDA": 1.98, "HSE06": 3.2}}, "layered hexagonal (held flat)": {"r²SCAN+rVV10": {"a_A": 3.214, "c_A": 4.611, "c_over_a": 1.435, "mean_u": 0.5, "least_and_most_buckling_of_a_column_A": [0.0, 0.0], "volume_per_cation_site_A3": 20.62, "by_element": {"Al": {"coordination": 3.4, "bond_A": 1.838, "bader_charge_e": 2.52}, "Zn": {"coordination": 3.3, "bond_A": 1.939, "bader_charge_e": 1.11}, "Hf": {"coordination": 4.2, "bond_A": 2.027, "bader_charge_e": 2.33}, "N": {"coordination": 3.4, "bond_A": 1.877, "bader_charge_e": -2.25}}, "mean_stress_in_the_plane_GPa": -24.9}, "r²SCAN": {"a_A": 3.218, "c_A": 4.633}, "PBEsol": {"a_A": 3.219, "c_A": 4.602}, "LDA": {"a_A": 3.193, "c_A": 4.553}, "gap_eV": {"r²SCAN+rVV10": 1.31, "r²SCAN": 1.37, "PBEsol": 0.94, "LDA": 0.82, "HSE06": 2.16}, "last_filled_and_first_empty_levels'_shifts_from_the_wurtzite_phase_eV": {"HSE06": [0.6, -0.43]}}}, "r²SCAN+rVV10_structure_of_the_wurtzite_phase": {"cell_A": [[9.641, 0.0, 0.0], [0.0, 11.132, 0.0], [0.0, 0.0, 10.108]], "fractional_positions": {"Al": "0.9929 0.0090 0.9994; 0.1650 0.2420 0.0013; 0.0021 0.1618 0.2505; 0.9938 0.0062 0.5021; 0.1620 0.2467 0.5038; 0.9986 0.1690 0.7499; 0.1680 0.4092 0.7486; 0.9990 0.6751 0.2586; 0.1625 0.9295 0.2503; 0.9965 0.4974 0.5151; 0.9872 0.6680 0.7479; 0.1637 0.9346 0.7528; 0.3296 0.1652 0.2545; 0.5035 0.4032 0.2508; 0.5047 0.2435 0.5053; 0.3370 0.4922 0.0028; 0.5058 0.7545 0.9911; 0.5017 0.9280 0.2560; 0.5108 0.7573 0.5070; 0.4993 0.9169 0.7486; 0.8314 0.2397 0.9944; 0.6671 0.1579 0.2548; 0.6685 0.9982 0.5006; 0.8329 0.2442 0.5061; 0.6695 0.1603 0.7440; 0.8265 0.4112 0.7479; 0.6601 0.4995 0.9910; 0.8351 0.9251 0.2549; 0.6711 0.4993 0.5109; 0.8313 0.7557 0.5047; 0.6686 0.6685 0.7534; 0.8332 0.9210 0.7508", "Zn": "0.1662 0.4053 0.2540; 0.3399 0.9989 0.0037; 0.3396 0.0077 0.5000; 0.3315 0.1606 0.7436; 0.5032 0.4125 0.7466; 0.3425 0.6666 0.7559; 0.6673 0.9921 0.0001; 0.8244 0.7629 0.9995", "Hf": "0.9992 0.4952 0.9885; 0.1589 0.7623 0.9780; 0.1703 0.7606 0.5140; 0.5005 0.2434 0.9888; 0.3329 0.6697 0.2262; 0.3361 0.4930 0.4962; 0.8371 0.4093 0.2521; 0.6713 0.6703 0.2429", "N": "0.9971 0.0031 0.1902; 0.1626 0.2380 0.1885; 0.9958 0.1683 0.4392; 0.1510 0.4143 0.4530; 0.9969 0.0064 0.6884; 0.1529 0.2528 0.6880; 0.9980 0.1725 0.9397; 0.1789 0.4088 0.9400; 0.9980 0.5154 0.1915; 0.1519 0.7617 0.1918; 0.9962 0.6630 0.4503; 0.1490 0.9231 0.4362; 0.9966 0.4988 0.7057; 0.1530 0.7589 0.7179; 0.9890 0.6647 0.9322; 0.1543 0.9361 0.9379; 0.3329 0.0003 0.2095; 0.5038 0.2421 0.1975; 0.3324 0.1859 0.4396; 0.5201 0.4098 0.4387; 0.3322 0.9849 0.6928; 0.5120 0.2423 0.6888; 0.3219 0.1684 0.9449; 0.4985 0.4229 0.9492; 0.3450 0.4887 0.1966; 0.5051 0.7667 0.1838; 0.3458 0.6743 0.4359; 0.5143 0.9112 0.4396; 0.3219 0.4977 0.6919; 0.5115 0.7511 0.6905; 0.3388 0.6609 0.9770; 0.4992 0.9069 0.9321; 0.6689 0.9991 0.2042; 0.8331 0.2370 0.1867; 0.6709 0.1648 0.4426; 0.8346 0.4152 0.4542; 0.6684 0.9976 0.6876; 0.8333 0.2491 0.6915; 0.6782 0.1640 0.9296; 0.8190 0.4071 0.9425; 0.6615 0.4909 0.1851; 0.8445 0.7605 0.2061; 0.6704 0.6641 0.4464; 0.8355 0.9177 0.4448; 0.6786 0.5073 0.6935; 0.8310 0.7533 0.6910; 0.6600 0.6609 0.9450; 0.8455 0.9244 0.9332"}}, "run_times": ["one phase's search with PET-MAD, and its r²SCAN+rVV10 relaxations in our DFT code (96 atoms): 194 s on 4 vCPUs (AMD EPYC).", "one phase's search with PET-MAD, and its r²SCAN+rVV10 relaxations in our DFT code (96 atoms): 160 s on 8 vCPUs (AMD EPYC).", "one phase's r²SCAN+rVV10 relaxations in our DFT code as a clamped film, with starts and steps from PET-MAD (96 atoms): 392 s on 8 vCPUs (Intel Xeon).", "one route's r²SCAN+rVV10 relaxations and elastic bands in our DFT code, with starts and steps from PET-MAD (96 atoms): 1,073 s on 8 vCPUs (AMD EPYC 9755).", "r²SCAN+rVV10 single points in our DFT code, with a search for lower electronic states and Bader charges (96 atoms): 646 s on 8 vCPUs (AMD EPYC 9755).", "the phases, bands and saddle relaxed again in r²SCAN, in our DFT code, with steps from PET-MAD (96 atoms): 659 s on 8 vCPUs (AMD EPYC 9755).", "r²SCAN single points in our DFT code, with a search for lower electronic states (96 atoms): 277 s on 8 vCPUs (AMD EPYC 9755).", "the phases, bands and saddle relaxed again in PBEsol, in our DFT code, with steps from PET-MAD (96 atoms): 503 s on 8 vCPUs (AMD EPYC 9755).", "PBEsol single points in our DFT code, with a search for lower electronic states (96 atoms): 56 s on 8 vCPUs (AMD EPYC 9755).", "the phases, bands and saddle relaxed again in LDA, in our DFT code, with steps from PET-MAD (96 atoms): 449 s on 8 vCPUs (AMD EPYC 9755).", "LDA single points in our DFT code, with a search for lower electronic states (96 atoms): 63 s on 8 vCPUs (AMD EPYC 9755).", "HSE06 single points in our DFT code, with a search for lower electronic states (96 atoms): 61 s on one H100."]}